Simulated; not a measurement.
{"step": "AlCl3* → AlCl2* + Cl*", "face": "Al₃Ti(110)", "about": "Part of a network of reactions for the thermal atomic layer deposition of Al3Ti on itself. The slab was cut from the crystal at rev-vdW-DF2's lattice (a = 3.833, c = 8.610 Å), and is 8.1 Å thick, with its lowest 57% of atoms held and Al outermost. In rev-vdW-DF2 it had the lowest surface energy of 23 endings of 9 low-index faces that aren't polar, each in its smallest cell, at chemical potentials midway between those of the film's equilibria with its two neighbouring solids. In rev-vdW-DF2's tests of this slab with Cl, CO and an adatom, a finer k-mesh than the energies' moved an energy of adsorption by up to 0.03 eV (1.9%), a wider cell (where the site was the same) by 0.007 eV (0.5%), and more held layers by 0.07 eV (4.5%), where the percentages are of those energies' mean size.", "method": "Plane-wave PAW DFT in our DFT code. rev-vdW-DF2 made the structures and vibrations, from starts that learned potentials proposed, and r²SCAN+rVV10, optB88-vdW and RPBE are single points on those structures. optB88-vdW is close kin to rev-vdW-DF2, so their agreement shows little, and RPBE has no dispersion, so it binds large fragments too weakly. A star marks what is adsorbed. Each fragment is alone in its cell on a clean face, where a film that grows is crowded and rough. Energies are electronic, with no zero-point energy unless they say so. The slab is Al66Ti18, with its lowest 48 atoms held, in a cell of 1.40 nm² by 25 Å, with a dipole correction. Its k-mesh is 2×2 shifted for structures and 3×3 shifted for energies, which are extrapolated from a Gaussian smearing of 0.2 eV. Each energy had a search for lower electronic states. rev-vdW-DF2's also tested for a magnet, and the other methods have spin only where it found one. Wavenumbers are with the slab held still, so by the reduced mass the stretch of a bond to one of its atoms is too low, by up to about half where that atom is much the lighter. Reactants and products are each at their lowest found, and apart, from runs that aren't among those timed here. For a metal complex that any cycle doses, a whole silane, H2, O2, O3 and N2O, that is only among the forms in which it lands from the gas. Free molecules and solids were relaxed in rev-vdW-DF2 too, in cells and meshes of their own, and each method has one cutoff for them and the slab. Atoms count as bonded within 1.22 times the sum of their covalent radii plus 0.1 Å, and hollows of different stacking aren't told apart.", "search": "The learned potential PET-MAD began 18 scans and 40 guesses with the bonds half made, and refined the lowest, which it also tried at 24 other places. Another learned potential climbed from 32 copies of the lowest tops. DFT tried 4 of the lowest paths, and a lower one may exist. Moves between sites and conformers are taken to be faster than the step. One calculator jumped between all these structures, which is the likely cause of any warning on its trajectory's energy.", "known_errors": ["Against 15 barriers of small molecules on Ru, Rh, Ir and NiAl, derived from measurements (three are those of functionals that match molecular beams, one of them RPBE), the mean absolute error was 0.41 eV (46% of the mean size) in rev-vdW-DF2, 0.50 (55%) in r²SCAN+rVV10, 0.35 (39%) in optB88-vdW and 0.16 (18%) in RPBE. On average rev-vdW-DF2 put the 7 from the gas 0.56 eV (77%) too low, the 5 splittings on the surface 0.29 eV (31%) too low and the 3 recombinations 0.28 eV (22%) too high. In rev-vdW-DF2, 29 differences between them of over 0.2 eV (0.87 on average) were 58% off, and 86% had the right sign. So rev-vdW-DF2 missed our pass mark (0.2 eV and 25%, with differences under 50% off and 85% right in sign). RPBE met it. Trends between faces are barely tested. No measured case had a halogen, a precursor or a large ligand, or was on Mo or a silicide.", "In all 26 whole reactions that were checked against tabulated enthalpies (of metal halides, carbonyls and RuO₄), all four methods put the way from the gaseous precursor to the film too far uphill, by a mean 1.6 to 1.9 eV a molecule (47% to 57% of the mean size). Their spread doesn't show this error, and how it's shared among the steps is unknown.", "A random 162 steps were searched again on PET-MAD alone, about three times as hard and from another seed. In rev-vdW-DF2 its top was over 0.1 eV lower (about 14% of a typical barrier) in 24, and that much higher in 11. Only 10 of the lower ones were converged saddles that lead to the products, and those were at most 0.5 eV lower.", "As a test of the program alone, VASP made r²SCAN+rVV10 single points on the same structures for 1099 steps of smaller fragments without spin. Its barriers differed from our DFT code's by a mean 0.004 eV (0.6% of their mean size), and by at most 0.03."], "outcome": "The top is a saddle that was converged on DFT's forces, with a negative curvature along its mode. DFT relaxations from its two sides gave the structures before and after it. Those could stop at 0.05 eV/Å, so either may be a shelf and no true minimum.", "top_above_the_reactants_eV": {"rev-vdW-DF2": 0.24, "r²SCAN+rVV10": 0.29, "optB88-vdW": 0.26, "RPBE": 0.25, "range": "0.05 eV, 19% of their mean size (0.05 eV without RPBE)"}, "top_above_the_free_molecule_eV": {"rev-vdW-DF2": -1.82, "r²SCAN+rVV10": -1.86, "optB88-vdW": -1.79, "RPBE": -0.97, "range": "0.89 eV, 55% of their mean size (0.07 eV without RPBE)", "signs": "agree"}, "reaction_energy_eV": {"rev-vdW-DF2": 0.2, "r²SCAN+rVV10": 0.23, "optB88-vdW": 0.22, "RPBE": 0.14, "range": "0.09 eV, 46% of their mean size (0.03 eV without RPBE)", "signs": "agree"}, "rates": {"about": "By transition-state theory, at kT/h over the highest in free energy of the top and the two sides, with no tunnelling, diffusion or count of equivalent paths. Where two fragments meet, a constant is per site, and is to be multiplied by both coverages. The adsorbate's atoms vibrate harmonically on a rigid slab, with imaginary modes and those under 50 cm⁻¹ raised to that, which understates the entropy of what is loosely bound.", "°C": [200, 300, 400], "forward": {"rev-vdW-DF2_zero_point_change_to_the_top_eV": -0.01, "rev-vdW-DF2_prefactor_over_the_top_at_300_°C_per_s": "5.2e+12", "log10_rate_constant_per_s": {"rev-vdW-DF2": [10.2, 10.7, 11.0], "r²SCAN+rVV10": [9.7, 10.3, 10.7], "optB88-vdW": [10.1, 10.6, 10.9], "RPBE": [10.2, 10.7, 11.0], "range": [0.5, 0.4, 0.3], "range_without_RPBE": [0.5, 0.4, 0.3]}}, "backward": {"rev-vdW-DF2_zero_point_change_to_the_top_eV": 0.0, "rev-vdW-DF2_prefactor_over_the_top_at_300_°C_per_s": "1.5e+12", "log10_rate_constant_per_s": {"rev-vdW-DF2": [11.8, 11.9, 11.9], "r²SCAN+rVV10": [11.6, 11.7, 11.8], "optB88-vdW": [11.8, 11.9, 11.9], "RPBE": [11.0, 11.2, 11.4], "range": [0.8, 0.7, 0.5], "range_without_RPBE": [0.2, 0.2, 0.1]}}, "from_the_gas": {"about": "Of an ideal gas that is trapped at every collision, and then either leaves or takes this step, on 15 sites a nm².", "collisions_per_site_and_s_at_10_Pa": [7000.0, 6400.0, 5900.0], "log10_chance_per_collision": {"rev-vdW-DF2": [0.0, 0.0, 0.0], "r²SCAN+rVV10": [0.0, 0.0, 0.0], "optB88-vdW": [0.0, 0.0, 0.0], "RPBE": [0.0, 0.0, 0.0], "range": [0.0, 0.0, 0.0], "range_without_RPBE": [0.0, 0.0, 0.0]}}}, "in_rev-vdW-DF2": {"apart": {"AlCl3*": "Al to 4 Al and 1 Ti; Cl to 1 Al (×2)", "AlCl2*": "Al to 4 Al and 1 Ti; Cl to 1 Al", "Cl*": "Cl to 2 Al"}, "along_the_path": {"before": {"eV_against_the_top_on_the_structures_mesh": -0.24, "parting_Al1–Cl4_Å": 2.38, "bonded": "Al to 4 Al and 1 Ti; Cl to 1 Al (×2)"}, "top": {"eV_against_the_top_on_the_structures_mesh": 0.0, "parting_Al1–Cl4_Å": 3.1, "bonded": "Al to 4 Al and 1 Ti; Cl to 1 Al (×2)"}, "after": {"eV_against_the_top_on_the_structures_mesh": -0.05, "parting_Al1–Cl4_Å": 3.6, "bonded": "Al to 4 Al and 1 Ti; Cl to 1 Al; Cl to 2 Al"}}, "at_the_top": {"bonds_to_the_slab_Å": {"Al1–Ti(s)": [2.61], "Al1–Al(s)": [2.87, 2.88, 2.9, 2.92], "Cl3–Al(s)": [2.5], "Cl4–Al(s)": [2.29]}, "own_bonds_Å": {"Al1–Cl2": 2.18, "Al1–Cl3": 2.28}, "bader_charge_e": -1.46, "bader_charges_e": {"Al1": 1.03, "Cl2": -0.81, "Cl3": -0.86, "Cl4": -0.82}, "work_function_eV": {"clean": 4.3, "with_it": 4.78}, "d_band_centre_of_the_bonded_atoms_when_clean_eV": 1.23, "largest_move_of_a_slab_atom_Å": 0.1, "wavenumbers_cm-1": "72i 34 55 67 82 115 135 171 184 244 366 444", "structure_Å": "Al1 0.00 0.00 1.33; Cl2 1.28 1.06 2.74; Cl3 -1.17 -1.57 2.49; Cl4 -2.24 1.99 2.15; Ti(s) 0.01 0.03 -1.28; Al(s) 1.41 2.19 0.02; Al(s) -1.41 -2.17 0.08; Al(s) -1.36 2.20 0.05; Al(s) 1.39 -2.13 -0.07"}}, "run_times": ["a search for a fragment's poses with the learned potential PET-MAD (88 atoms): 512 s on 16 vCPUs (AMD EPYC).", "a search for a step's saddles with the learned potential PET-MAD (88 atoms): 529 s on 16 vCPUs (Intel Xeon).", "rev-vdW-DF2 search for a saddle and its ends in our DFT code, with the learned potential PET-MAD choosing the steps, 2 runs (88 atoms): 203 to 576 s each on 16 vCPUs (AMD EPYC, Intel Xeon).", "rev-vdW-DF2 relaxation of a slab in our DFT code (84 atoms): 22 s on 16 vCPUs (AMD EPYC).", "rev-vdW-DF2 single point on a slab in our DFT code, with a search for lower electronic states, 3 runs (84 to 88 atoms): 16 to 293 s each on 16 vCPUs (AMD EPYC).", "r²SCAN+rVV10 single point on a slab in our DFT code, with a search for lower electronic states, 2 runs (84 to 88 atoms): 87 to 120 s each on 16 vCPUs (AMD EPYC).", "optB88-vdW single point on a slab in our DFT code, with a search for lower electronic states, 2 runs (84 to 88 atoms): 23 to 221 s each on 16 vCPUs (AMD EPYC, Intel Xeon).", "RPBE single point on a slab in our DFT code, with a search for lower electronic states, 2 runs (84 to 88 atoms): 21 to 180 s each on 16 vCPUs (AMD EPYC, Intel Xeon).", "searches for saddles and their ends with a learned potential, and not DFT (88 atoms): 17 s on one shared H100.", "rev-vdW-DF2 force constants of an adsorbate by finite differences in our DFT code (88 atoms): 916 s on 16 vCPUs (Intel Xeon)."]}